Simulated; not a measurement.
{"formula": "Rb2NaGeBr5", "space_group": "Cmc2_1", "property": "Bader charges", "method": {"name": "r²SCAN+rVV10, with Bader's analysis of the density", "program": "our DFT code", "known_error": "In our tests on over 100 crystals, our DFT code's and VASP's mean charges of an element differed by 0.01 e in the median, and by about 0.3 e at most, in perchlorates, where our DFT code's match a calculation with all the electrons."}, "notes": ["Sites are numbered by element in the order of the structure's list, and are given only where an element's atoms differ by 0.05 e or more.", "A Bader charge is not an oxidation state: in a salt it's usually smaller, and in an alloy it also counts how the atoms share the space.", "Our own script averages the atoms' charges, and gives any maximum of the density on a bond between two like atoms of a non-metal or metalloid to those atoms.", "The remaining notes are on the crystal's structure and ground state.", "The gap of a halide in r²SCAN+rVV10 is typically 25 to 35% too narrow, by our tests."], "structure": {"cell": {"a": 4.804, "b": 18.554, "c": 13.336}, "sites": [["Rb", "4a", 0, 0.1113, 0], ["Rb", "4a", 0, 0.1431, 0.3729], ["Na", "4a", 0, 0.215, 0.6569], ["Ge", "4a", 0, 0.4633, 0.2357], ["Br", "4a", 0, 0.055, 0.6396], ["Br", "4a", 0, 0.2877, 0.0261], ["Br", "4a", 0, 0.3305, 0.3074], ["Br", "4a", 0, 0.3705, 0.6845], ["Br", "4a", 0, 0.4898, 0.9196]], "relaxed_in": "r²SCAN+rVV10", "starting_structure": "a calculated one from the Alexandria database"}, "values": {"mean_charges_e": {"Rb": 0.84, "Na": 0.88, "Ge": 0.99, "Br": -0.71}, "charges_of_unlike_sites_e": {"Br1": -0.6, "Br2": -0.84, "Br3": -0.68, "Br4": -0.79, "Br5": -0.63}, "mean_basin_volumes_Å3": {"Rb": 28.4, "Na": 10.4, "Ge": 20.3, "Br": 41.9}}, "ground_state": {"method": "r²SCAN+rVV10", "program": "our DFT code", "energy_above_hull_meV_per_atom": 57, "magnetic_order": "none"}, "run_times": {"this_property": ["Our DFT code, r²SCAN+rVV10 single point with Bader charges (18 atoms, 80 k-points): 19 s on 16 vCPUs (Intel Xeon)."]}}